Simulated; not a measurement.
{"formula": "ScIrPtIn", "space_group": "I-4m2", "property": "orbital make-up of the electronic states", "method": {"name": "r²SCAN, with Löwdin's projections of the states", "program": "our DFT code", "known_error": "In our tests on 61 crystals, our DFT code and VASP agreed within 0.05 eV on a centre and 1 point on a share nine times in ten, but another choice of orbitals often changes a share by 10 to 60% of itself, and typically moves a centre by 0.1 eV, or by 0.3 for an early metal's d and 0.7 for a metal's p."}, "notes": ["Our DFT code projects the states on free atoms' orbitals, made orthogonal by Löwdin's method, and our own script averages over energy, so counts and shares are approximate.", "A shell's centre is the mean energy of the middle 80% of its filled states, over all its element's atoms, and its marks are the means around their 10% and 90% points. Its count includes its share of the bonds, so a formally empty shell has one too.", "Energies are from the Fermi level, and states are counted down to −12 eV, or −17 for Sc 3d, In 5s and In 5p. A shell may have gaps between its marks, so its centre is a mean and needn't be a level. Weight in a distant band can pull a mark far out, and the centre too.", "Densities of states are of both spins, and are converged to about 5%, except beside narrow peaks and in dips. Those at the Fermi level are averaged over about 0.1 eV, so beside a steep edge they take in its tail.", "The rest of the states lies in shells that aren't named, such as most elements' outer s, or in no orbital, as between the atoms. Most metals' empty p shells aren't projected on, so their neighbours' counts and shares take in part of that weight.", "The d shell of Sc is wide enough to take in part of the neighbours' states, so its weight in the filled states and at the Fermi level can be too high.", "These states are calculated without spin–orbit coupling, which would split In 5p, Ir 5d and Pt 5d."], "structure": {"cell": {"a": 4.281, "c": 7.365}, "sites": [["Sc", "2a", 0, 0, 0], ["Ir", "2c", 0, 0.5, 0.25], ["Pt", "2d", 0, 0.5, 0.75], ["In", "2b", 0, 0, 0.5]], "relaxed_in": "r²SCAN", "starting_structure": "a calculated one from the Alexandria database"}, "values": {"filled_shells": {"Sc 3d": {"electrons_per_atom": 1.8, "centre_eV": -2.91, "lower_mark_eV": -5.9, "upper_mark_eV": -0.6}, "Ir 5d": {"electrons_per_atom": 8.2, "centre_eV": -2.61, "lower_mark_eV": -4.7, "upper_mark_eV": -1.4}, "Pt 5d": {"electrons_per_atom": 9.0, "centre_eV": -3.77, "lower_mark_eV": -5.2, "upper_mark_eV": -2.0}, "In 5s": {"electrons_per_atom": 1.2, "centre_eV": -6.8, "lower_mark_eV": -8.8, "upper_mark_eV": -1.7}, "In 5p": {"electrons_per_atom": 2.3, "centre_eV": -3.88, "lower_mark_eV": -6.4, "upper_mark_eV": -0.8}}, "states_at_the_fermi_level_per_eV_per_atom": 0.24, "mean_states_per_eV_per_atom_in_ranges_from_the_fermi_level": {"−1.5 to 0 eV": 0.42, "−0.3 to 0 eV": 0.26, "0 to 0.3 eV": 0.24, "0 to 1.5 eV": 0.49}, "shares_at_the_fermi_level_percent": {"Sc 3d": 32, "In 5p": 23, "Ir 5d": 20, "Pt 5d": 11, "In 5s": 3, "the rest": 12}, "states_at_the_fermi_level_per_eV_per_atom_of_its_element": {"Sc 3d": 0.31, "Ir 5d": 0.19, "Pt 5d": 0.1, "In 5s": 0.028, "In 5p": 0.22}}, "ground_state": {"method": "r²SCAN", "program": "our DFT code", "energy_above_hull_meV_per_atom": 15, "magnetic_order": "none"}, "notes_on_the_results": {"notes": ["Within 1.5 eV of the Fermi level the density of states, per eV and atom and averaged over about 0.1 eV, is highest (0.82) at the lower end of that range. Within 1.5 eV of the Fermi level it is lowest (0.24) at +0.05 eV."]}, "run_times": {"this_property": ["Our DFT code, r²SCAN single point with density of states (4 atoms, 10×10×10 k-mesh, 18×18×18 k-mesh for the density of states): 44 s on 4 vCPUs (AMD EPYC)."]}}